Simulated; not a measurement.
{"formula": "MgCu4Si2", "space_group": "R-3m", "property": "orbital make-up of the electronic states", "method": {"name": "r²SCAN, with Löwdin's projections of the states", "program": "our DFT code", "known_error": "In our tests on 61 crystals, our DFT code and VASP agreed within 0.05 eV on a centre and 1 point on a share nine times in ten, but another choice of orbitals often changes a share by 10 to 60% of itself, and typically moves a centre by 0.1 eV, or by 0.3 for an early metal's d and 0.7 for a metal's p."}, "notes": ["Our DFT code projects the states on free atoms' orbitals, made orthogonal by Löwdin's method, and our own script averages over energy, so counts and shares are approximate.", "A shell's centre is the mean energy of the middle 80% of its filled states, over all its element's atoms, and its marks are the means around their 10% and 90% points. Its count includes its share of the bonds, so a formally empty shell has one too.", "Energies are from the Fermi level, and states are counted down to −12 eV, or −17 for Si 3p. A shell may have gaps between its marks, so its centre is a mean and needn't be a level. Weight in a distant band can pull a mark far out, and the centre too.", "Densities of states are of both spins, and are converged to about 5%, except beside narrow peaks and in dips. Those at the Fermi level are averaged over about 0.1 eV, so beside a steep edge they take in its tail.", "The rest of the states lies in shells that aren't named, such as most elements' outer s, or in no orbital, as between the atoms. Most metals' empty p shells aren't projected on, so their neighbours' counts and shares take in part of that weight."], "values": {"filled_shells": {"Cu 3d": {"electrons_per_atom": 9.7, "centre_eV": -3.64, "lower_mark_eV": -4.9, "upper_mark_eV": -2.5}, "Si 3p": {"electrons_per_atom": 3.8, "centre_eV": -3.8, "lower_mark_eV": -6.5, "upper_mark_eV": -0.6}}, "states_at_the_fermi_level_per_eV_per_atom": 0.31, "mean_states_per_eV_per_atom_in_ranges_from_the_fermi_level": {"−1.5 to 0 eV": 0.36, "−0.3 to 0 eV": 0.33, "0 to 0.3 eV": 0.28, "0 to 1.5 eV": 0.22}, "shares_at_the_fermi_level_percent": {"Si 3p": 55, "Cu 3d": 24, "the rest": 21}, "states_at_the_fermi_level_per_eV_per_atom_of_its_element": {"Cu 3d": 0.13, "Si 3p": 0.59}}, "structure": {"cell": {"a": 4.025, "c": 20.671}, "sites": [["Mg", "3a", 0, 0, 0], ["Cu", "6c", 0, 0, 0.1304], ["Cu", "6c", 0, 0, 0.4068], ["Si", "6c", 0, 0, 0.2468]], "relaxed_in": "r²SCAN", "starting_structure": "a calculated one from the Alexandria database"}, "ground_state": {"method": "r²SCAN", "program": "our DFT code", "energy_above_hull_meV_per_atom": 96, "magnetic_order": "none"}, "notes_on_the_results": {"notes": ["Within 1.5 eV of the Fermi level the density of states, per eV and atom and averaged over about 0.1 eV, is highest (0.40) at the lower end of that range. Within 1.5 eV of the Fermi level it is lowest (0.17) at +0.75 eV."]}, "run_times": {"this_property": ["Our DFT code, r²SCAN single point with density of states (7 atoms, 10×10×10 k-mesh, 19×19×19 k-mesh for the density of states): 22 s on 16 vCPUs (AMD EPYC)."]}}